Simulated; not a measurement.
{"formula": "BiOF", "space_group": "Pnma", "property": "refractive index and optical absorption", "method": {"name": "r²SCAN with spin–orbit coupling, by independent particles, with the shift that would give HSE06's gap without the coupling, and without excitons, local fields or phonons", "program": "dft", "known_error": "In our tests it missed 15 measured gaps of compounds of Tl, Pb or Bi by 0.4 eV on average, mostly too low, and eight refractive indices were 4% too high."}, "notes": ["Each transition is smeared by 0.1 eV, which limits how well an onset is placed.", "Local fields would lower the index and the absorption most for light polarised perpendicular to its chains.", "The remaining notes are on the crystal's structure and ground state.", "Without spin–orbit coupling, a wide gap in r²SCAN+rVV10 of an oxide of Bi is typically within about 10% of the measured edge of absorption.", "With spin–orbit coupling a gap in r²SCAN+rVV10 is usually too narrow, so it needn't be nearer the real one than the gap without."], "caution": "The crystal's structure or ground state is in some doubt; see the notes after the results.", "values": {"refractive_index_at_long_wavelengths": 2.21, "electronic_permittivity": 4.88, "refractive_index_at_589_nm": 2.29, "refractive_index_at_589_nm_by_polarisation": {"along a": 2.26, "along b": 2.37, "along c": 2.23}, "birefringence_at_long_wavelengths": 0.128, "birefringence_at_589_nm": 0.138, "abbe_number": 22, "onset_of_direct_absorption_at_1_per_μm_eV": 4.18, "onset_above_band_gap_eV": 0.07, "onset_of_direct_absorption_at_10_per_μm_eV": 4.44, "direct_absorption_at_589_nm_per_μm": 0, "efficiency_of_an_ideal_solar_cell_0.5_μm_thick_by_direct_absorption_percent": 0.0}, "measured": ["Measured on BiOF (zavaritskite, P4/nmm): refractive index 2.213 (at 589 nm).", "Measured on BiOF (zavaritskite, P4/nmm): refractive index 2.213 (at 589 nm, in the basal plane)."], "structure": {"cell": {"a": 6.227, "b": 3.742, "c": 7.329}, "sites": [["Bi", "4c", 0.2194, 0.25, 0.0888], ["O", "4c", 0.3626, 0.25, 0.4353], ["F", "4c", 0.4519, 0.25, 0.8328]], "relaxed_in": "r²SCAN+rVV10", "starting_structure": "a calculated one from the Materials Project"}, "ground_state": {"method": "r²SCAN+rVV10", "program": "dft", "energy_above_hull_meV_per_atom": 14, "magnetic_order": "none"}, "notes_on_the_results": {"notes": ["Every transition is moved up by 0.70 eV, which without the coupling would make the least direct gap 4.63 eV, as in HSE06. The coupling narrows r²SCAN's least direct gap by 0.45 eV, to 3.47 eV, which the shift makes 4.18 eV. It narrows r²SCAN's band gap by 0.46 eV, and the same change turns the 4.57 eV in HSE06 into 4.11 eV.", "The polarisations' onsets lie close together: their spread, from where one reaches 1 per μm to where all do, is 0.02 eV.", "Up to 11 eV, the mean ε₂, smoothed by 0.1 eV, has peaks of 6.0 at 5.2 eV, 6.8 at 7.5 eV and 6.5 at 9.0 eV.", "Without the coupling, by the same functional and shift, absorption would reach 1 per μm at 4.64 eV, which is 0.07 eV above its band gap of 4.57 eV; the spread between polarisations would be 0.17 eV; the index at 589 nm would be 2.22; the Abbe number would be 27.4; a film's efficiency would be 0.0%.", "The remaining notes are on the crystal's structure and ground state.", "The crystal lies 14 meV per atom above another structure of this formula, a measured one (COD 1008842) in space group P4/nmm."]}, "run_times": {"this_property": ["r²SCAN single point, 2 runs (12 atoms): 7 s (48 k-points) and 11 s (224 k-points) on 4 vCPUs (AMD EPYC).", "r²SCAN single point with band energies, 3 runs (12 atoms, 48 k-points): from 11 s (bands at 27 k-points) to 19 s (bands at 89 k-points) on 4 vCPUs (AMD EPYC), summing to 42 s.", "HSE06 single point with band energies (12 atoms, 45 k-points, bands at 9 k-points): 16 s on 16 vCPUs (AMD EPYC).", "r²SCAN+SOC single point with band energies (12 atoms, 48 k-points, with a search for the band edges over many further k-points): 10 s on 16 vCPUs (AMD EPYC).", "r²SCAN+SOC single point with independent-particle optics (12 atoms, 108 k-points, 6,912-point k-mesh for the optics, 186 bands): 11 min on 16 vCPUs (AMD EPYC).", "r²SCAN single point with independent-particle optics (12 atoms, 108 k-points, 6,912-point k-mesh for the optics, 93 bands): 83 s on 16 vCPUs (AMD EPYC).", "r²SCAN single point with independent-particle optics (12 atoms, 108 k-points, 93 bands, k·p interpolation between the k-points): 36 s on 4 vCPUs (AMD EPYC).", "Together these used 3.6 vCPU-hours."]}}